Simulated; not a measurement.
{"series": "Ions by the loss of O from MnOₙCl, in the gas", "what_changes": "the number of O ligands, n", "about": "These values are gathered from the members' own records, and the series may have further members that aren't given here. A pair of members is compared in the methods that have both. The methods disagree on it if two put it in opposite orders, each by more than any stated margin, and it's otherwise too close to tell if one is within that margin. Signs are counted likewise. A percentage is null where the mean size is within the margin. Agreement between methods doesn't show that they're right.", "quantities": [{"quantity": "the threshold at 0 K of dissociative attachment, with the electron on what is lost, in eV", "methods_and_checks": ["A threshold is the least energy that an electron has to bring for the parts at rest, with no barrier or resonance calculated, and a negative one means that the step gives out energy. Single points in PySCF, in a triple-zeta basis with diffuse functions (quadruple zeta for CCSD(T)), on ωB97X-D3(BJ) structures, with a shared spin–orbit shift and, unless the value is vertical, zero-point energy. A member may never have been made. Each ion has the lowest form that any start reached. Other isomers weren't searched for, and may lie lower. Thresholds of attachment aren't checked against measurements."], "members": [{"member": "e⁻ + MnOCl → MnCl + O⁻", "note": "In ωB97M-V, MnOCl is a mixture of spins (⟨S²⟩ is 6.78, against 6.00 for a pure quintet), and no energy is corrected for that.", "ωB97M-V": 2.57, "PBE0-D3(BJ)": 2.57, "r²SCAN-D4": 2.77, "B2GP-PLYP-D3(BJ)": 2.4, "CCSD(T)": 2.56}, {"member": "e⁻ + MnO2Cl → MnOCl + O⁻", "note": "The methods disagree on the spin of MnO2Cl: the singlet is lower in B2GP-PLYP-D3(BJ), by up to 0.93 eV. The relaxed MnO2Cl is taken as the triplet in every method. ωB97M-V is 1.12 eV from CCSD(T) for this value, so the main value is unsure. Its own record has more doubts.", "ωB97M-V": 1.64, "PBE0-D3(BJ)": 1.92, "r²SCAN-D4": 3.2, "B2GP-PLYP-D3(BJ)": 2.61, "CCSD(T)": 2.76}, {"member": "e⁻ + MnO3Cl → MnO2Cl + O⁻", "note": "The methods disagree on the spin of MnO2Cl: the singlet is lower in B2GP-PLYP-D3(BJ), by up to 0.93 eV. The relaxed MnO2Cl is taken as the triplet in every method. ωB97M-V is 1.35 eV from CCSD(T) for this value, so the main value is unsure. Its own record has more doubts.", "ωB97M-V": 1.01, "PBE0-D3(BJ)": 1.27, "r²SCAN-D4": 2.35, "B2GP-PLYP-D3(BJ)": 5.17, "CCSD(T)": 2.35}], "agreement": {"margin": 0.05, "all methods": {"on_each_member's_sign": {"agree": 3, "disagree": 0}, "on_each_pair's_order": {"agree": 0, "disagree": 3}}, "PBE0-D3(BJ) against ωB97M-V": {"on_each_member's_sign": {"agree": 3, "disagree": 0}, "on_each_pair's_order": {"agree": 3, "disagree": 0}, "mean_difference": 0.18, "mean_absolute_difference_as_percent_of_the_mean_size": 10.3, "mean_absolute_difference_in_changes_between_members_as_percent_of_their_mean_size": 17.9}, "r²SCAN-D4 against ωB97M-V": {"on_each_member's_sign": {"agree": 3, "disagree": 0}, "on_each_pair's_order": {"agree": 2, "disagree": 1}, "mean_difference": 1.03, "mean_absolute_difference_as_percent_of_the_mean_size": 59.4, "mean_absolute_difference_in_changes_between_members_as_percent_of_their_mean_size": 87.2}, "B2GP-PLYP-D3(BJ) against ωB97M-V": {"on_each_member's_sign": {"agree": 3, "disagree": 0}, "on_each_pair's_order": {"agree": 0, "disagree": 3}, "mean_difference": 1.65, "mean_absolute_difference_as_percent_of_the_mean_size": 101.5, "mean_absolute_difference_in_changes_between_members_as_percent_of_their_mean_size": 277.6}, "CCSD(T) against ωB97M-V": {"on_each_member's_sign": {"agree": 3, "disagree": 0}, "on_each_pair's_order": {"agree": 2, "disagree": 1}, "mean_difference": 0.817, "mean_absolute_difference_as_percent_of_the_mean_size": 47.3, "mean_absolute_difference_in_changes_between_members_as_percent_of_their_mean_size": 86.5}}}, {"quantity": "the threshold at 0 K of dissociative ionisation, in eV", "methods_and_checks": ["A threshold is the least energy that an electron has to bring for the parts at rest, with no barrier or resonance calculated, and a negative one means that the step gives out energy. Single points in PySCF, in a triple-zeta basis with diffuse functions (quadruple zeta for CCSD(T)), on ωB97X-D3(BJ) structures, with a shared spin–orbit shift and, unless the value is vertical, zero-point energy. A member may never have been made. Each ion has the lowest form that any start reached. Other isomers weren't searched for, and may lie lower. The check that follows covers only the members that are marked as within it. On 16 measured thresholds of dissociative ionisation (of halomethanes, three hydrides and three carbonyls), ωB97M-V is off by a mean of 0.25 eV (2.1%), which passes the limit of 3% that was set beforehand, as do its trends."], "members": [{"member": "e⁻ + MnOCl → MnCl⁺ + O + 2 e⁻", "note": "In ωB97M-V, MnOCl is a mixture of spins (⟨S²⟩ is 6.78, against 6.00 for a pure quintet), and no energy is corrected for that.", "ωB97M-V": 11.8, "PBE0-D3(BJ)": 11.8, "r²SCAN-D4": 12.19, "B2GP-PLYP-D3(BJ)": 11.62, "CCSD(T)": 11.84}, {"member": "e⁻ + MnO2Cl → MnOCl⁺ (rearranged) + O + 2 e⁻", "note": "MnOCl⁺ has 1 new O–Cl contact at a bonding distance (1.70 Å). So this value isn't comparable with an intact ion's. The methods disagree on the spin of MnO2Cl: the singlet is lower in B2GP-PLYP-D3(BJ), by up to 0.93 eV. The relaxed MnO2Cl is taken as the triplet in every method. The methods disagree on the spin of MnOCl⁺: the quartet is lower in r²SCAN-D4, by up to 0.55 eV. The relaxed MnOCl⁺ is taken as the sextet in every method. Its own record has more doubts.", "ωB97M-V": 13.0, "PBE0-D3(BJ)": 13.25, "r²SCAN-D4": 14.85, "B2GP-PLYP-D3(BJ)": 13.87, "CCSD(T)": 14.13}, {"member": "e⁻ + MnO3Cl → MnO2Cl⁺ + O + 2 e⁻", "note": "ωB97M-V is 1.39 eV from CCSD(T) for this value, so the main value is unsure. CCSD(T) is unsure, since its triples move it by 2.24 eV for this value. Its own record has more doubts.", "ωB97M-V": 13.67, "PBE0-D3(BJ)": 13.69, "r²SCAN-D4": 14.57, "B2GP-PLYP-D3(BJ)": 18.87, "CCSD(T)": 15.06}], "agreement": {"margin": 0.05, "all methods": {"on_each_member's_sign": {"agree": 3, "disagree": 0}, "on_each_pair's_order": {"agree": 2, "disagree": 1}}, "PBE0-D3(BJ) against ωB97M-V": {"on_each_member's_sign": {"agree": 3, "disagree": 0}, "on_each_pair's_order": {"agree": 3, "disagree": 0}, "mean_difference": 0.09, "mean_absolute_difference_as_percent_of_the_mean_size": 0.7, "mean_absolute_difference_in_changes_between_members_as_percent_of_their_mean_size": 13.4}, "r²SCAN-D4 against ωB97M-V": {"on_each_member's_sign": {"agree": 3, "disagree": 0}, "on_each_pair's_order": {"agree": 2, "disagree": 1}, "mean_difference": 1.05, "mean_absolute_difference_as_percent_of_the_mean_size": 8.2, "mean_absolute_difference_in_changes_between_members_as_percent_of_their_mean_size": 78.1}, "B2GP-PLYP-D3(BJ) against ωB97M-V": {"on_each_member's_sign": {"agree": 3, "disagree": 0}, "on_each_pair's_order": {"agree": 3, "disagree": 0}, "mean_difference": 1.96, "mean_absolute_difference_as_percent_of_the_mean_size": 16.2, "mean_absolute_difference_in_changes_between_members_as_percent_of_their_mean_size": 287.7}, "CCSD(T) against ωB97M-V": {"on_each_member's_sign": {"agree": 3, "disagree": 0}, "on_each_pair's_order": {"agree": 3, "disagree": 0}, "mean_difference": 0.853, "mean_absolute_difference_as_percent_of_the_mean_size": 6.7, "mean_absolute_difference_in_changes_between_members_as_percent_of_their_mean_size": 72.2}}}, {"quantity": "the threshold at 0 K of dissociative attachment, with the electron on what remains, in eV", "methods_and_checks": ["A threshold is the least energy that an electron has to bring for the parts at rest, with no barrier or resonance calculated, and a negative one means that the step gives out energy. Single points in PySCF, in a triple-zeta basis with diffuse functions (quadruple zeta for CCSD(T)), on ωB97X-D3(BJ) structures, with a shared spin–orbit shift and, unless the value is vertical, zero-point energy. A member may never have been made. Each ion has the lowest form that any start reached. Other isomers weren't searched for, and may lie lower. Thresholds of attachment aren't checked against measurements."], "members": [{"member": "e⁻ + MnOCl → MnCl⁻ + O", "note": "In ωB97M-V, MnOCl is a mixture of spins (⟨S²⟩ is 6.78, against 6.00 for a pure quintet), and no energy is corrected for that.", "ωB97M-V": 2.5, "PBE0-D3(BJ)": 2.73, "r²SCAN-D4": 3.15, "B2GP-PLYP-D3(BJ)": 2.41, "CCSD(T)": 2.54}, {"member": "e⁻ + MnO2Cl → MnOCl⁻ + O", "note": "The methods disagree on the spin of MnO2Cl: the singlet is lower in B2GP-PLYP-D3(BJ), by up to 0.93 eV. The relaxed MnO2Cl is taken as the triplet in every method. ωB97M-V is 0.90 eV from CCSD(T) for this value, so the main value is unsure. Its own record has more doubts.", "ωB97M-V": 0.51, "PBE0-D3(BJ)": 0.71, "r²SCAN-D4": 1.98, "B2GP-PLYP-D3(BJ)": 1.17, "CCSD(T)": 1.41}, {"member": "e⁻ + MnO3Cl → MnO2Cl⁻ + O", "note": "The methods disagree on the spin of MnO2Cl⁻: the doublet is lower in B2GP-PLYP-D3(BJ), by up to 1.21 eV. The relaxed MnO2Cl⁻ is taken as the quartet in every method. ωB97M-V is 1.72 eV from CCSD(T) for this value, so the main value is unsure. Its own record has more doubts.", "ωB97M-V": -1.14, "PBE0-D3(BJ)": -0.83, "r²SCAN-D4": 0.83, "B2GP-PLYP-D3(BJ)": 4.55, "CCSD(T)": 0.58}], "agreement": {"margin": 0.05, "all methods": {"on_each_member's_sign": {"agree": 2, "disagree": 1}, "on_each_pair's_order": {"agree": 1, "disagree": 2}}, "PBE0-D3(BJ) against ωB97M-V": {"on_each_member's_sign": {"agree": 3, "disagree": 0}, "on_each_pair's_order": {"agree": 3, "disagree": 0}, "mean_difference": 0.247, "mean_absolute_difference_as_percent_of_the_mean_size": 17.8, "mean_absolute_difference_in_changes_between_members_as_percent_of_their_mean_size": 3.0}, "r²SCAN-D4 against ωB97M-V": {"on_each_member's_sign": {"agree": 2, "disagree": 1}, "on_each_pair's_order": {"agree": 3, "disagree": 0}, "mean_difference": 1.36, "mean_absolute_difference_as_percent_of_the_mean_size": 98.6, "mean_absolute_difference_in_changes_between_members_as_percent_of_their_mean_size": 36.3}, "B2GP-PLYP-D3(BJ) against ωB97M-V": {"on_each_member's_sign": {"agree": 2, "disagree": 1}, "on_each_pair's_order": {"agree": 1, "disagree": 2}, "mean_difference": 2.09, "mean_absolute_difference_as_percent_of_the_mean_size": 155.2, "mean_absolute_difference_in_changes_between_members_as_percent_of_their_mean_size": 158.8}, "CCSD(T) against ωB97M-V": {"on_each_member's_sign": {"agree": 2, "disagree": 1}, "on_each_pair's_order": {"agree": 3, "disagree": 0}, "mean_difference": 0.887, "mean_absolute_difference_as_percent_of_the_mean_size": 64.1, "mean_absolute_difference_in_changes_between_members_as_percent_of_their_mean_size": 46.2}}}]}